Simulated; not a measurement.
{"material": "amorphous SiO₂/largely crystalline HfO₂ with an oxide layer of 50% Lu and 50% Sr", "family": "dipole layers between amorphous silica and largely crystalline hafnia", "design": {"dopant": "Sr", "codopant": "Lu", "share": 50}, "added_cations_1e14_per_cm2": {"Lu": 3.63, "Sr": 3.63}, "method": "Learned potentials made this structure. NEP89 quenched the two films, and PET-MAD relaxed them, and then, with every mass set to 25 u, melted the middle of the stack at 5000 K, held it at 3200 K for 4.5 ps, cooled it to 1400 K in 9 ps and then to 100 K, and relaxed it. r²SCAN at 500 eV (PAW, Γ point, dipole correction) then relaxed it for up to 12 steps, towards 0.12 eV/Å. Atoms tagged 0 stayed where the potentials put them, and those tagged 2 moved as one body. The undoped stacks' and crystalline oxides' values were calculated beforehand in the DFT code, with the same PAW files. A threshold shift is the vacuum step of a blank, which is the same stack with a layer of HfO₂, less this stack's.", "check_against_measurements": "This method missed its check: for six elements, differences between mean shifts were 0.32 V off, where 0.25 was allowed and predicting no change gives 0.44. That supports a large change's direction, and not its size. The other quantities are unchecked. No measured shift was compared for Lu. Measured with Sr alone, in other stacks: the most negative of five caps of unknown dose (Kirsch et al., Applied Physics Letters, 2008), whose shifts were 0.25 to 0.6 V in size (Sivasubramani et al., VLSI Symposium 2007).", "limits": "There is no silicon channel, gate metal or fixed charge, and the layer was put at the interface by hand. The potentials have no explicit long-range electrostatics. PET-MAD's energies favour large dipoles more than r²SCAN's do, so it probably exaggerates differences between layers. The slab's free faces can set its gap. The melt's height is fixed by an assumed volume for each oxide, which the added thickness mostly repeats.", "note": "This is one small glass. Its step scatters from glass to glass by 0.6 to 1.2 V, depending on the layer, so only the mean of many is a prediction. A state's shares are as the DFT code divides it among the atoms, and another division would give other shares.", "zero_of_the_shifts": "The blank only adds HfO₂ to HfO₂, which should shift nothing, yet its vacuum step lies 0.26 ± 0.05 V from that of the stack with no layer, for an unknown cause. So the zero of these shifts is unsure by about that much, and those from the blank were mostly more negative than the measured ones.", "threshold_shift_of_all_cells_V": {"mean": -0.801, "standard_error": 0.08, "cells": 128, "mean_from_the_stack_with_no_layer": -0.537}, "r2SCAN": {"vacuum_step_hafnia_less_silica_eV": -0.297, "slab_gap_eV": 3.621, "highest_filled_state_shares": {"Si": 0.0, "O": 0.95, "Hf": 0.04, "Sr": 0.0, "Lu": 0.01}, "lowest_empty_state_shares": {"Si": 0.06, "O": 0.64, "Hf": 0.1, "Sr": 0.08, "Lu": 0.11}, "threshold_shift_V": -1.556, "largest_force_left_eV_per_angstrom": 0.091, "dopants": {"Lu": {"effective_coordination_number": 5.1, "oxygen_bond_angstrom": 2.178, "share_of_its_oxygens_on_Si": 0.57, "share_of_its_oxygens_on_Hf": 0.57}, "Sr": {"effective_coordination_number": 5.92, "oxygen_bond_angstrom": 2.576, "share_of_its_oxygens_on_Si": 0.62, "share_of_its_oxygens_on_Hf": 0.54}}, "Si_O_Si_bridges": 39, "oxygens_on_one_Si": 18, "O_O_bonds": 0}, "structure_from_the_learned_potentials": {"cell_angstrom": [10.5, 10.5, 29.0], "elements": "Si Si Si O O O O O Si O O O O O O O O O Si O Si O O O Si O O O O O Si O Si O O Si Si O Si Si Si O O O Si O O O Si O O Si O Si Si O O O O O O O O Si O O O Si Si O Si Si Hf O O Hf Hf O Hf O O O O O O Hf O Hf O Hf Hf O O Hf Hf O O O O Hf O O Hf O O O O Hf Hf Hf O Hf O O O O O Hf O O O O O Hf O Hf Hf O Hf O O O Hf O Hf O O O O O Hf O O O O Sr Lu Lu Lu O O Sr Lu Sr O O O O Sr O O O", "tags": "101000110010010110110100101010110101100011110110011011010001100101011000122122212221121222221212122211121121112211112121112121221111222221211121111111111111111111", "positions_angstrom": [[5.082, 9.507, 10.73], [5.356, 6.507, 5.828], [5.455, 1.703, 9.154], [4.18, 5.397, 5.668], [1.628, 4.806, 5.596], [1.114, 8.47, 7.762], [8.147, 3.639, 17.895], [3.951, 4.215, 12.108], [8.049, 5.33, 6.04], [6.78, 2.412, 8.493], [1.376, 10.224, 12.484], [6.089, 2.103, 5.976], [2.906, 4.525, 7.892], [5.064, 2.716, 10.345], [0.042, 10.028, 5.964], [10.34, 4.574, 11.83], [8.696, 6.788, 13.711], [6.75, 5.894, 5.235], [2.989, 5.579, 9.112], [3.36, 1.204, 16.098], [1.043, 8.726, 6.17], [5.389, 8.221, 9.764], [2.514, 9.02, 5.611], [9.442, 9.755, 8.296], [0.41, 1.752, 9.521], [4.476, 9.098, 7.515], [1.812, 4.858, 13.714], [7.927, 3.803, 6.549], [3.458, 9.672, 10.85], [8.487, 1.21, 6.745], [0.352, 4.641, 10.312], [1.718, 0.984, 10.173], [0.017, 8.71, 8.92], [7.638, 8.694, 15.273], [3.513, 2.834, 5.955], [1.889, 10.077, 10.939], [7.55, 2.559, 14.667], [0.571, 7.324, 5.51], [4.574, 1.642, 6.328], [4.758, 7.742, 8.348], [5.067, 4.259, 10.958], [9.625, 1.551, 10.461], [5.791, 0.338, 9.981], [0.905, 2.23, 15.493], [0.358, 5.767, 5.949], [0.899, 3.29, 9.651], [0.843, 9.05, 10.254], [5.62, 6.753, 7.411], [9.351, 6.058, 8.475], [4.382, 5.236, 9.877], [9.33, 4.97, 9.658], [4.083, 9.208, 5.934], [6.568, 4.599, 11.406], [9.006, 8.003, 14.716], [9.804, 0.37, 7.168], [9.605, 7.43, 9.276], [4.896, 7.964, 5.209], [0.142, 5.61, 7.57], [4.504, 1.344, 7.932], [8.252, 3.365, 13.393], [9.984, 7.688, 16.019], [0.369, 1.413, 7.872], [4.37, 0.25, 5.51], [3.295, 4.323, 13.56], [9.456, 5.36, 5.214], [1.623, 5.639, 10.016], [3.315, 7.041, 8.515], [0.94, 9.198, 13.715], [2.513, 2.39, 15.448], [8.207, 6.273, 7.361], [3.06, 4.377, 6.268], [7.349, 2.369, 6.957], [10.093, 7.206, 18.255], [10.008, 5.052, 23.735], [6.511, 7.858, 23.79], [8.26, 10.226, 19.622], [1.261, 9.01, 23.359], [10.01, 10.301, 23.736], [8.259, 3.759, 23.364], [3.059, 2.693, 13.932], [1.26, 7.54, 21.968], [1.258, 5.015, 21.777], [3.008, 5.052, 23.73], [3.968, 8.86, 18.317], [8.81, 2.119, 15.596], [3.01, 1.176, 22.26], [5.793, 9.435, 12.155], [8.262, 9.008, 23.363], [6.507, 2.609, 23.791], [6.509, 1.172, 22.265], [1.259, 3.76, 23.358], [8.257, 2.288, 21.977], [6.614, 9.041, 19.371], [3.01, 6.426, 22.26], [8.203, 4.956, 19.616], [4.768, 10.265, 21.778], [9.824, 3.796, 19.944], [3.011, 7.862, 23.786], [4.765, 5.016, 21.779], [4.76, 3.759, 23.361], [2.459, 7.642, 16.412], [3.014, 3.669, 16.365], [1.154, 10.137, 19.619], [8.26, 7.539, 21.974], [1.206, 5.84, 18.07], [3.039, 3.662, 19.77], [8.259, 5.012, 21.78], [4.855, 4.818, 19.695], [2.876, 7.118, 18.345], [3.062, 9.66, 16.406], [4.762, 7.54, 21.972], [10.007, 1.173, 22.263], [2.969, 0.646, 20.06], [8.071, 0.844, 18.008], [6.415, 6.136, 20.114], [6.581, 3.63, 19.976], [8.259, 10.263, 21.781], [4.869, 4.438, 16.291], [6.509, 5.05, 23.737], [1.666, 0.162, 17.775], [1.399, 8.211, 19.187], [5.018, 0.931, 18.2], [1.258, 10.265, 21.776], [9.942, 3.348, 16.852], [10.013, 7.861, 23.786], [4.938, 10.127, 19.641], [4.763, 9.01, 23.361], [1.257, 2.288, 21.969], [1.116, 4.476, 19.662], [10.042, 0.718, 20.153], [5.022, 3.421, 18.037], [3.241, 6.226, 20.108], [6.511, 6.423, 22.264], [4.76, 2.29, 21.971], [10.009, 6.424, 22.262], [6.51, 10.3, 23.739], [3.011, 10.302, 23.729], [6.58, 0.99, 20.181], [3.008, 2.612, 23.784], [9.614, 9.136, 18.573], [6.681, 2.256, 18.507], [4.8, 9.29, 15.579], [10.01, 2.611, 23.788], [9.974, 6.328, 20.096], [6.417, 3.393, 15.502], [9.959, 10.498, 16.388], [6.18, 9.786, 14.184], [8.38, 5.207, 12.408], [3.055, 2.106, 18.283], [4.313, 5.149, 14.515], [8.323, 6.373, 18.078], [7.502, 1.73, 11.489], [1.202, 6.31, 15.172], [0.448, 2.67, 13.134], [6.909, 1.237, 13.945], [1.585, 9.893, 15.028], [1.0, 3.027, 18.137], [4.655, 5.946, 17.69], [6.382, 7.807, 17.382], [1.269, 7.668, 13.548], [10.226, 4.88, 15.824], [9.781, 9.317, 13.972]]}, "structure_after_r2SCAN": {"cell_angstrom": [10.5, 10.5, 29.0], "elements": "Si Si Si O O O O O Si O O O O O O O O O Si O Si O O O Si O O O O O Si O Si O O Si Si O Si Si Si O O O Si O O O Si O O Si O Si Si O O O O O O O O Si O O O Si Si O Si Si Hf O O Hf Hf O Hf O O O O O O Hf O Hf O Hf Hf O O Hf Hf O O O O Hf O O Hf O O O O Hf Hf Hf O Hf O O O O O Hf O O O O O Hf O Hf Hf O Hf O O O Hf O Hf O O O O O Hf O O O O Sr Lu Lu Lu O O Sr Lu Sr O O O O Sr O O O", "tags": "101000110010010110110100101010110101100011110110011011010001100101011000122122212221121222221212122211121121112211112121112121221111222221211121111111111111111111", "positions_angstrom": [[5.163, 9.464, 10.688], [5.356, 6.507, 5.828], [5.48, 1.655, 9.142], [4.18, 5.397, 5.668], [1.628, 4.806, 5.596], [1.114, 8.47, 7.762], [8.61, 3.204, 17.866], [4.103, 4.159, 12.089], [8.049, 5.33, 6.04], [6.78, 2.412, 8.493], [1.616, 9.997, 12.492], [6.089, 2.103, 5.976], [2.906, 4.525, 7.892], [5.049, 2.636, 10.326], [0.042, 10.028, 5.964], [10.482, 4.471, 11.835], [8.864, 6.572, 13.646], [6.75, 5.894, 5.235], [3.036, 5.565, 9.116], [3.82, 0.758, 15.944], [1.043, 8.726, 6.17], [5.468, 8.166, 9.737], [2.514, 9.02, 5.611], [9.442, 9.755, 8.296], [0.444, 1.724, 9.52], [4.476, 9.098, 7.515], [2.081, 4.55, 13.755], [7.927, 3.803, 6.549], [3.541, 9.635, 10.718], [8.487, 1.21, 6.745], [0.434, 4.594, 10.311], [1.734, 0.952, 10.207], [0.017, 8.71, 8.92], [7.998, 8.46, 15.292], [3.513, 2.834, 5.955], [1.972, 10.018, 10.91], [7.891, 2.292, 14.62], [0.571, 7.324, 5.51], [4.574, 1.642, 6.328], [4.758, 7.742, 8.348], [5.144, 4.185, 10.89], [9.635, 1.5, 10.399], [5.864, 0.277, 9.916], [1.332, 1.79, 15.512], [0.358, 5.767, 5.949], [0.929, 3.264, 9.583], [0.867, 9.033, 10.238], [5.62, 6.753, 7.411], [9.351, 6.058, 8.475], [4.443, 5.197, 9.842], [9.392, 4.995, 9.7], [4.083, 9.208, 5.934], [6.67, 4.469, 11.275], [9.311, 7.721, 14.68], [9.804, 0.37, 7.168], [9.593, 7.438, 9.261], [4.896, 7.964, 5.209], [0.142, 5.61, 7.57], [4.504, 1.344, 7.932], [8.401, 3.192, 13.321], [10.304, 7.3, 15.933], [0.369, 1.413, 7.872], [4.37, 0.25, 5.51], [3.569, 4.039, 13.577], [9.456, 5.36, 5.214], [1.683, 5.613, 10.026], [3.315, 7.041, 8.515], [1.27, 8.892, 13.671], [2.934, 1.96, 15.378], [8.207, 6.273, 7.361], [3.06, 4.377, 6.268], [7.349, 2.369, 6.957], [10.539, 6.785, 18.272], [10.482, 4.573, 23.705], [6.985, 7.38, 23.76], [8.72, 9.816, 19.577], [1.735, 8.531, 23.329], [10.484, 9.823, 23.706], [8.732, 3.28, 23.334], [3.408, 2.398, 13.867], [1.734, 7.061, 21.939], [1.732, 4.537, 21.747], [3.482, 4.573, 23.701], [4.42, 8.428, 18.284], [9.256, 1.868, 15.41], [3.484, 0.697, 22.231], [5.902, 9.399, 12.099], [8.736, 8.53, 23.334], [6.98, 2.13, 23.761], [6.983, 0.694, 22.236], [1.733, 3.281, 23.329], [8.731, 1.81, 21.947], [7.083, 8.625, 19.308], [3.484, 5.947, 22.231], [8.662, 4.498, 19.59], [5.242, 9.786, 21.748], [10.299, 3.373, 19.917], [3.484, 7.383, 23.756], [5.239, 4.537, 21.749], [5.234, 3.281, 23.331], [2.825, 7.258, 16.411], [3.439, 3.195, 16.352], [1.632, 9.713, 19.6], [8.734, 7.06, 21.945], [1.642, 5.428, 18.021], [3.493, 3.213, 19.741], [8.733, 4.534, 21.751], [5.307, 4.376, 19.674], [3.318, 6.701, 18.324], [3.467, 9.247, 16.365], [5.236, 7.061, 21.943], [10.481, 0.695, 22.234], [3.446, 0.204, 20.032], [8.54, 0.443, 17.949], [6.871, 5.685, 20.079], [7.039, 3.18, 19.941], [8.733, 9.785, 21.751], [5.229, 4.06, 16.292], [6.983, 4.571, 23.708], [2.149, -0.24, 17.753], [1.849, 7.791, 19.19], [5.475, 0.495, 18.136], [1.732, 9.786, 21.747], [10.389, 2.959, 16.836], [10.487, 7.382, 23.757], [5.404, 9.7, 19.593], [5.237, 8.531, 23.332], [1.731, 1.81, 21.94], [1.589, 4.059, 19.63], [10.511, 0.271, 20.12], [5.458, 3.008, 18.007], [3.67, 5.771, 20.072], [6.985, 5.944, 22.235], [5.234, 1.812, 21.941], [10.483, 5.946, 22.232], [6.984, 9.821, 23.71], [3.485, 9.824, 23.699], [7.044, 0.555, 20.132], [3.482, 2.133, 23.755], [10.054, 8.715, 18.516], [7.12, 1.834, 18.46], [5.183, 8.814, 15.531], [10.484, 2.132, 23.758], [10.439, 5.899, 20.073], [6.815, 3.082, 15.539], [10.375, 10.132, 16.362], [6.496, 9.492, 14.153], [8.485, 5.048, 12.284], [3.495, 1.682, 18.237], [4.613, 4.806, 14.548], [8.792, 5.927, 18.061], [7.568, 1.558, 11.477], [1.53, 6.048, 15.149], [0.481, 2.713, 13.424], [7.233, 0.967, 13.931], [1.962, 9.477, 15.011], [1.45, 2.622, 18.107], [5.067, 5.548, 17.68], [6.848, 7.362, 17.353], [1.598, 7.361, 13.46], [10.649, 4.449, 15.733], [10.121, 9.007, 13.954]]}, "run_times": ["melt and quench of 2 cells with the learned potential PET-MAD, 64 runs (162 atoms): 1,963 to 6,374 s each on 4 vCPUs (AMD EPYC, Intel Xeon).", "r²SCAN relaxation, 128 runs (162 atoms): 132 to 959 s each on 16 vCPUs (AMD EPYC, Intel Xeon).", "HSE06 single point, 4 runs (162 atoms): 443 to 1,154 s each on 16 vCPUs (AMD EPYC, Intel Xeon)."]}